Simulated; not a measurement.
{"formula": "Ta4Nb3Au2", "space_group": "C2/m", "property": "plasma frequency and Fermi velocity", "method": {"name": "r²SCAN", "program": "The DFT code and BoltzTraP2 26.3.1", "known_error": "In our tests on 28 metals, its plasma frequencies missed the measured ones by 13% in the median and were mostly too high, most of all in the magnets Fe and FeSn, at 1.7 and 2.6 times the measured."}, "notes": ["BoltzTraP2 interpolated the bands from 7453 irreducible k-points. The sums over the Fermi surface are at 300 K, without spin–orbit coupling. The plasma frequency is Drude's, unscreened. All electrons are taken to have one mean free path λ, which isn't calculated. Correlations that make electrons heavier are left out."], "values": {"plasma_frequency_eV": 3.36, "rms_fermi_velocity_1e5_m_per_s": 3.01, "resistivity_times_mean_free_path_1e-16_ohm_m2": 14.4, "lowest_plasma_frequency_eV": 2.97, "highest_plasma_frequency_eV": 3.85, "resistivity_times_mean_free_path_along_best_axis_1e-16_ohm_m2": 11.4, "resistivity_times_mean_free_path_along_worst_axis_1e-16_ohm_m2": 18.0}, "structure": {"cell": {"a": 10.1, "b": 3.479, "c": 9.545, "beta": 107.11}, "sites": [["Ta", "4i", 0.0059, 0, 0.6658], ["Ta", "4i", 0.3376, 0, 0.1054], ["Nb", "2a", 0, 0, 0], ["Nb", "4i", 0.3365, 0, 0.4488], ["Au", "4i", 0.3284, 0, 0.7718]], "relaxed_in": "r²SCAN", "starting_structure": "a calculated one from the Alexandria database"}, "ground_state": {"method": "r²SCAN", "program": "dft", "energy_above_hull_meV_per_atom": 91, "magnetic_order": "none"}, "notes_on_the_results": {"notes": ["The plasma frequency is 3.85 eV along b, 3.19 at 3° from [101] and 2.97 at 7° from [10−1], with a root mean square of 3.36. On their own k-mesh, these sums have 0.85 states per eV and atom at the Fermi level.", "The resistivity times λ is 11.4 × 10⁻¹⁶ Ω m² along b, 15.6 along [101] and 18.0 at 3° from [10−1], with a harmonic mean of 14.4."]}, "run_times": {"this_property": ["r²SCAN single point with band energies, 14 runs (9 atoms, 288 k-points): from 6 s (bands at 137 k-points) to 67 s (bands at 1,490 k-points) on 16 vCPUs, summing to 7.8 min.", "BoltzTraP2, band interpolation and Boltzmann transport, 4 runs (9 atoms, 9 bands): from 3 s (137 irreducible k-points) to 36 s (2,613 irreducible k-points) on 4 vCPUs (AMD EPYC), summing to 49 s.", "BoltzTraP2, band interpolation and Boltzmann transport (9 atoms, 9 bands, 7,453 irreducible k-points): 2.5 min on 32 vCPUs (Intel Xeon).", "Together these used 3.5 vCPU-hours."]}}